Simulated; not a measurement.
{"formula": "Ca6S5", "space_group": "C2/m", "property": "lattice thermal conductivity", "of": {"temperature_K": 300}, "method": {"name": "the phonons' Boltzmann equation with three-phonon, four-phonon and isotope scattering, and wave-like tunnelling between branches, on forces from r²SCAN+rVV10", "program": "The DFT code, phono3py 4.13 and FourPhonon 1.3, with our own scripts for the force constants", "known_error": "In our test of r²SCAN near 300 K on 44 crystals that are bonded in three dimensions, it lay typically 13% above single crystals' measured values and 50% above polycrystals', and one in ten was off by a factor of 2."}, "notes": ["The conductivity is a mean over directions, for the perfect lattice as it is at 0 K, whether or not that survives to this temperature.", "The force constants were fitted to the forces in 128 randomly displaced supercells, with Born charges found by perturbation theory with r²SCAN.", "The strongest bonds set the cubic forces' share, which says little of a loosely held atom.", "The carriers' medians are weighted by the heat that each mode carries, and that of the free path needn't be the product of the other two. These medians follow whichever modes still carry the heat, so more scattering can raise them.", "Branches are counted from the lowest at each wavevector.", "The phonons' mesh has 810 wavevectors, and a listed mode's share of the heat is that of all its equivalent wavevectors together. The modes nearest Γ also stand for the longer waves that the mesh misses, so their shares, and those of the lowest frequencies, depend on the mesh.", "Tunnelling between branches is in the conductivity, and is left out of the shares of the heat and of the medians.", "This cell is nearly made up of copies of a smaller one, whose branches it folds together, so tunnelling's share isn't settled. In our test, on structures that a learned potential relaxed and with its forces, practically pure MgO, Si and AlN in cells of 16 to 64 atoms got 11 to 25% less conductivity than in their own cells, and up to 22% of it counted as tunnelling, against under 1%.", "An element's sites are numbered in the order in which the structure lists them.", "Wavevectors q are in the reciprocal axes of the conventional cell."], "caution": "The crystal's structure or ground state is in some doubt; see the notes after the results.", "values": {"conductivity_W_per_m_K": 12, "conductivity_by_axis_W_per_m_K": {"a": 12, "b": 11, "c": 12}, "principal_conductivities_W_per_m_K": [11, 11, 12], "isotopically_pure_conductivity_W_per_m_K": 12, "conductivity_in_100_nm_grains_W_per_m_K": 7.2, "conductivity_by_axis_within_one_100_nm_grain_W_per_m_K": {"a": 7.4, "b": 6.7, "c": 7.5}, "frequency_below_which_heat_is_carried_in_100_nm_grains_cm-1": {"50%": 114, "90%": 199}, "percent_of_heat_by_the_lowest_three_branches_in_100_nm_grains": 52, "lattice_thermal_diffusivity_mm2_per_s": 7.5, "isochoric_heat_capacity_MJ_per_m3_K": 1.55, "heat_carriers": {"median_free_path_nm": 45, "median_speed_km_per_s": 3.1, "median_lifetime_ps": 14, "percent_of_heat_capacity_that_carries_half_the_heat": 2.4}, "frequency_below_which_heat_is_carried_cm-1": {"50%": 85, "90%": 185}, "percent_of_heat_by_frequency_cm-1": {"0 to 25": 8, "25 to 50": 18, "50 to 75": 16, "75 to 100": 17, "100 to 125": 12, "125 to 150": 10, "150 to 175": 6, "175 to 200": 6, "200 to 225": 3, "over 225": 4}, "percent_of_heat_by_branch": {"1": 34, "2": 14, "3": 19, "4": 3, "5": 3, "6": 3, "7 to 33": 24}, "modes_that_carry_the_most_heat": [{"branch": 1, "at": "q = (0, 1/5, 0)", "equivalent_wavevectors": 2, "frequency_cm-1": 20, "speed_km_per_s": 3.6, "lifetime_ps": 340, "percent_of_heat": 2.8}, {"branch": 1, "at": "q = (1/9, 0, −1/9)", "equivalent_wavevectors": 2, "frequency_cm-1": 24, "speed_km_per_s": 3.6, "lifetime_ps": 260, "percent_of_heat": 2.1}, {"branch": 2, "at": "q = (1/9, 0, −1/9)", "equivalent_wavevectors": 2, "frequency_cm-1": 24, "speed_km_per_s": 3.6, "lifetime_ps": 260, "percent_of_heat": 2.1}, {"branch": 1, "at": "q = (0, 1/5, 1/9)", "equivalent_wavevectors": 4, "frequency_cm-1": 29, "speed_km_per_s": 3.6, "lifetime_ps": 150, "percent_of_heat": 2.0}, {"branch": 3, "at": "q = (0, 0, 1/9)", "equivalent_wavevectors": 2, "frequency_cm-1": 36, "speed_km_per_s": 6.2, "lifetime_ps": 85, "percent_of_heat": 2.0}, {"branch": 1, "at": "q = (1/9, 1/5, 0)", "equivalent_wavevectors": 4, "frequency_cm-1": 29, "speed_km_per_s": 3.6, "lifetime_ps": 140, "percent_of_heat": 2.0}, {"branch": 3, "at": "q = (1/9, 0, 0)", "equivalent_wavevectors": 2, "frequency_cm-1": 35, "speed_km_per_s": 6.2, "lifetime_ps": 78, "percent_of_heat": 1.8}, {"branch": 1, "at": "q = (1/9, 1/5, 1/9)", "equivalent_wavevectors": 4, "frequency_cm-1": 38, "speed_km_per_s": 3.4, "lifetime_ps": 120, "percent_of_heat": 1.2}], "heat_capacity_weighted_anharmonic_linewidth_percent_of_frequency": 0.62, "cubic_forces_at_classical_thermal_displacements_percent_of_harmonic": 18, "four_phonon_percent_of_heat_carrying_phonons_scattering": 10, "tunnelling_percent_of_conductivity": null}, "structure": {"cell": {"a": 6.927, "b": 11.999, "c": 6.929, "beta": 109.49}, "sites": [["Ca", "4i", 0.2511, 0, 0.7496], ["Ca", "8j", 0.249, 0.334, 0.749], ["S", "2a", 0, 0, 0], ["S", "4g", 0, 0.3328, 0], ["S", "4h", 0, 0.1665, 0.5]], "relaxed_in": "r²SCAN+rVV10", "starting_structure": "a calculated one from the Alexandria database"}, "ground_state": {"method": "r²SCAN+rVV10", "program": "dft", "energy_above_hull_meV_per_atom": 44, "magnetic_order": "none"}, "notes_on_the_results": {"notes": ["The direction of the lowest principal value lies along b.", "The conductivity would be 16% higher without four-phonon scattering, and 1% lower in the relaxation-time approximation.", "Our own correction for the longest sound waves, which phono3py's mesh samples poorly, gives 9% of the conductivity.", "The grains' walls are taken to scatter every phonon. The conductivity in grains includes 0.31 W/(m K) of tunnelling, which was calculated again with the walls' scattering added to the modes' widths. The values by axis within one grain include tunnelling.", "By the fitted force constants, the lowest optical mode at Γ is 130 cm⁻¹, with 89% of its kinetic energy on Ca (89% on Ca2) and 11% on S (11% on S2); and the lowest mode of the waves that double the cell, at q = (0, 0, 1/2), is 86 cm⁻¹, moving the atoms mostly along a, with 69% of its kinetic energy on Ca (35% on Ca1 and 34% on Ca2) and 31% on S (17% on S2 and 14% on S1). A mode can be low because its atoms are heavy, so these shares needn't show which atom is held most loosely.", "A separate calculation of its harmonic spectrum, by frozen waves, found no imaginary mode at its own wavevectors.", "The remaining notes are on the crystal's structure and ground state.", "In r²SCAN+rVV10, a gap as narrow as this crystal's is often half the real one, or less."]}, "run_times": {"this_property": ["Drawing of randomly displaced supercells: 2 s on 4 vCPUs (AMD EPYC).", "r²SCAN+rVV10 single point, 132 runs: from 11 s (33 atoms, 16 k-points) to 59 s (55 atoms, 24 k-points) on 16 vCPUs, summing to 52 min.", "r²SCAN DFPT permittivity and Born charges with their ground state (11 atoms, 160 k-points, further k-points of its own for the field's response): 53 s on 16 vCPUs (AMD EPYC).", "phono3py and FourPhonon, phonon Boltzmann transport with three-phonon scattering and randomly sampled four-phonon processes, after a fit of force constants to given forces (11 atoms, 810 three-phonon q-points): 6.6 min on 16 vCPUs (AMD EPYC).", "Together these used 16 vCPU-hours."]}}